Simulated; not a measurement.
{"formula": "Y3Au4Al2", "space_group": "C2/m", "property": "relaxed structure and formation energy", "method": {"name": "r²SCAN", "program": "our DFT code", "known_error": "On alloys and other crystals with few anions or none in our tests, it missed measured formation enthalpies by 0.05 eV per atom and volumes by 1.5% on average. Its competing phases and elements may have used any of our builds. Put on one zero, their energies agreed within 0.13 meV per atom in nine of ten, but about one magnetic run in fifty ended in another state."}, "notes": ["A learned potential took the relaxation's first steps, and DFT finished it. No distortion of lower symmetry was looked for, except any that an order of spins or orbitals brings, so the crystal may be unstable against one.", "The values with spin–orbit coupling rest on a further run, with no atom moved. All the others leave it out. In our tests on six compounds, our DFT code and VASP differed by 0.01 eV per atom on average in the coupling's effect on the formation energy.", "The hull is built from a list of measured and predicted phases of these elements, in the same method. Most of those were relaxed by a learned potential and then loosely by DFT, which in a few left the potential's cell as it was.", "In our tests the cohesive energies of 22 transition metals missed by 0.4 eV per atom on average, and a compound carries its elements' errors in proportion.", "The states at the Fermi level are averaged over about 0.1 eV.", "A label such as Y1 counts that element's sites, in the structure's order.", "The formation energy is relative to hcp Y (ferromagnetic in r²SCAN, unlike the real metal; the moments lower that metal by about 40 meV per Y atom), fcc Au and fcc Al.", "Our list of phases has no other structure of this formula, so none was compared."], "structure": {"cell": {"a": 10.773, "b": 4.509, "c": 8.651, "beta": 115.03}, "sites": [["Y", "2a", 0, 0, 0], ["Y", "4i", 0.3564, 0, 0.3097], ["Au", "4i", 0.0835, 0, 0.4047], ["Au", "4i", 0.2826, 0, 0.9269], ["Al", "4i", 0.3423, 0, 0.6699]], "relaxed_in": "r²SCAN", "before_relaxation": {"source": "a calculated one from the Alexandria database", "space_group": "C2/m", "cell": {"a": 10.805, "b": 4.566, "c": 8.689, "beta": 115.48}, "sites": [["Y", "2a", 0, 0, 0], ["Y", "4i", 0.3558, 0, 0.3112], ["Au", "4i", 0.0831, 0, 0.4033], ["Au", "4i", 0.2837, 0, 0.9277], ["Al", "4i", 0.346, 0, 0.6729]]}}, "values": {"formation_energy_eV_per_atom": -0.888, "energy_above_hull_meV_per_atom": 10, "cohesive_energy_eV_per_atom": 4.58, "band_gap_eV": 0.0, "states_at_fermi_level_per_eV_per_atom": 0.46, "unenhanced_sommerfeld_coefficient_mJ_per_K2_per_mol_of_atoms": 1.08, "density_g_per_cm3": 9.67, "volume_Å3_per_atom": 21.16, "magnetic_order": "none", "formation_energy_with_spin_orbit_eV_per_atom": -0.924, "band_gap_with_spin_orbit_eV": 0.0, "states_at_fermi_level_with_spin_orbit_per_eV_per_atom": 0.48, "dimensions_of_bonding": 3, "is_polar": false, "nearest_neighbours_Å": {"Au–Al": 2.56, "Y–Au": 2.99}, "neighbours": {"Y1": "8 Au (4 at 3.12, 2 at 3.23 and 2 at 3.36 Å), 4 Al at 3.47 Å and 2 Y at 3.64 Å", "Y2": "8 Au at 2.99 to 3.37 Å, 4 Al (2 at 3.16 and 2 at 3.18 Å) and 2 Y at 3.43 and 3.64 Å", "Au1": "3 Al (2 at 2.56 and 1 at 2.76 Å), 1 Au at 2.91 Å and 6 Y at 3.17 to 3.37 Å", "Au2": "1 Al at 2.56 Å, 2 Au at 2.82 Å and 6 Y at 2.99 to 3.36 Å", "Al": "4 Au (3 at 2.56 and 1 at 2.76 Å) and 6 Y (2 at 3.16, 2 at 3.18 and 2 at 3.47 Å)"}, "shortest_distances_of_other_pairs_Å": {"Al–Al": 3.57}, "lowest_mixture_of_other_formulas": [{"formula": "Y3Au5Al", "space_group": "Cmcm", "share_of_atoms": 0.5, "formation_energy_eV_per_atom": -0.912, "structure_is_by_analogy": true}, {"formula": "YAuAl", "space_group": "Pnma", "share_of_atoms": 0.5, "formation_energy_eV_per_atom": -0.885, "structure_is_from": "the Materials Project"}], "energy_above_that_mixture_meV_per_atom": 10}, "notes_on_the_results": {"notes": ["The relaxed crystal is itself among the listed phases, one from Alexandria.", "No lower state came from starting with parallel or opposed spins."]}, "run_times": {"relaxation_and_ground_state": ["The learned potential PET-MAD, first guess at the structure, which DFT may not use (9 atoms): 12 s on 4 vCPUs (AMD EPYC).", "Our DFT code, r²SCAN single point, 4 runs (9 atoms): from 12 s to 13 s (both of those: 192 k-points, light settings) on 4 vCPUs, summing to 51 s.", "Our DFT code, r²SCAN single point, 9 runs: from 7 s (9 atoms, 192 k-points, spin-polarised, light settings) to 22 s (18 atoms, 96 k-points, spin-polarised, light settings) on 16 vCPUs (AMD EPYC), summing to 97 s.", "Our DFT code, r²SCAN relaxation (9 atoms, 192 k-points, 5 steps): 8 s on 16 vCPUs (AMD EPYC).", "Our DFT code, r²SCAN single point with band energies (9 atoms, 240 k-points, bands at 314 k-points): 23 s on 16 vCPUs (Intel Xeon).", "Our DFT code, r²SCAN single point with density of states (9 atoms, 108 k-points, 864-point k-mesh for the density of states): 12 s on 16 vCPUs (AMD EPYC).", "Our DFT code, r²SCAN+SOC single point with density of states (9 atoms, 108 k-points, 864-point k-mesh for the density of states): 32 s on 16 vCPUs (AMD EPYC).", "Together these used 50 vCPU-minutes."]}}